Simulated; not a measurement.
{"formula": "AgInSe2", "space_group": "I-42d", "property": "barrier to an ion's migration", "of": {"ion": "Ag", "charge": 1, "mechanism": "interstitial", "path": "the easiest"}, "method": {"name": "r²SCAN+rVV10 in a supercell, on paths from nudged elastic bands in the learned potential PET-MAD", "program": "The DFT code, with UPET 0.3.1 and ASE 3.30 for the paths", "known_error": "For insulators' own interstitials we have compared only four barriers with measurements, and plain r²SCAN was 0.2 to 0.4 eV too low for F in three fluorites, and 0.06 for Ag in AgBr."}, "notes": ["The barrier is the least energy, above the lowest form of one isolated interstitial, at which the hops that were found join into an endless path. The energy to make the interstitial, its binding to other defects, and zero-point motion are left out.", "The supercell has 64 atoms and repeats every 12.2 Å, with the crystal's lattice held. The interstitial is made by adding Ag⁺, against a uniform background charge, so no polaron goes with it.", "The potential's own figures, the hops' lengths, the neighbours at the saddle and the size corrections come from structures that the learned potential PET-MAD relaxed and DFT didn't. The potential was trained on r²SCAN, and has no notion of charge.", "Each energy has its own size correction, for the strain between the defect and its periodic copies, which the potential finds in a cell of 320 atoms.", "The limiting hop is that of DFT's path, and needn't be the one that sets the potential's own barrier.", "The search follows a limited number of forms and hops, and can miss a lower path.", "Fixed settings of the search for hops, unless a run says otherwise: BFGS relaxes the defect's forms to 0.015 eV/Å or for 150 steps, whichever comes first. Each hop is first relaxed halfway along, in up to 5 of the roomiest ways past the atoms in between. Only hops that may bear on a barrier, and a few more, get a band, by one of those ways. Another way gets one only if its middle lies below that band's top, so a lower way can be missed. A band starts with 5 to 9 images between its ends, and has springs of 1 eV/Å² and the improved tangent. FIRE moves it to 0.3 eV/Å or for 25 steps, and then, with its top image climbing and looser limits for the others, to 0.04 eV/Å or for 80 steps. A band that passes a resting place is split there. A top image that hasn't settled is then moved on its own, by BFGS. A hop is given up if its ends relax to other places, if over 0.12 eV/Å is left on its top image, or if an atom jumps over 2.2 Å between images. In a larger cell BFGS relaxes each form and saddle to 0.01 eV/Å or for 110 steps, with a saddle kept from moving along its unstable mode, or along its band if none is found. It counts as lost there if its fastest atom's distance to one of its 4 nearest neighbours changes by over 0.3 Å. Any band still running 120 minutes into the search is stopped, and so is any relaxation at 180 minutes.", "Fixed settings of the denser bands in PET-MAD: up to 12 hops that still have no saddle, and may decide the easiest path or the barrier that was asked for, get such bands from two starts, and keep the lower. Those have 7 to 35 images between their ends, whatever number the run has set, and springs of 5 eV/Å². FIRE moves them whole for up to 250 steps, and only then do their top images climb, by BFGS. They are given up 220 minutes into the search, and in this potential the search's other two limits on time are 180 minutes longer than usual.", "Fixed settings of DFT's correction of a hop: it takes up to 10 quasi-Newton steps, which start from the potential's force constants and move no atom over 0.2 Å. They end once the next is predicted to change the energy by under 0.02 eV, or 0.06 after the last that is allowed, and that change is added. A saddle whose first forces reach 0.15 eV/Å (rms) is also tested by a step off it, if any step is left.", "The remaining notes are on the crystal's structure and ground state.", "r²SCAN+rVV10 puts Cu's and Ag's filled d levels too high, so such a compound's gap is typically 0.6 to 1.1 eV too narrow, and can close."], "values": {"barrier_eV": 0.05, "path_crosses_the_crystal": "in all three directions", "hops_calculated_in_DFT": [{"between": "form C and form B", "length_Å": 1.3, "saddle_above_the_lowest_form_eV": 0.05}, {"between": "form C and form B", "atoms_move_by_Å": [1.9, 1.29], "saddle_above_the_lowest_form_eV": 0.05}, {"between": "form C and form B", "atoms_move_by_Å": [2.71, 1.9], "saddle_above_the_lowest_form_eV": 0.05}, {"between": "form C and form D", "atoms_move_by_Å": [1.55, 0.76], "saddle_above_the_lowest_form_eV": 0.07}, {"between": "form B and form D", "atoms_move_by_Å": [1.67, 1.49, 1.3], "saddle_above_the_lowest_form_eV": 0.07}, {"between": "form B and form D", "atoms_move_by_Å": [2.21, 0.84], "saddle_above_the_lowest_form_eV": 0.07}, {"between": "form A and form D", "atoms_move_by_Å": [2.59, 1.55], "saddle_above_the_lowest_form_eV": 0.07}, {"between": "form C and form D", "atoms_move_in_step": false, "atoms_move_by_Å": [1.67, 1.45], "saddle_above_the_lowest_form_eV": 0.07}, {"between": "form D and form D", "atoms_move_by_Å": [1.19, 1.19], "saddle_above_the_lowest_form_eV": 0.07}, {"between": "form A and form B", "atoms_move_by_Å": [1.99, 1.9], "saddle_above_the_lowest_form_eV": 0.1}, {"between": "form A and form D", "atoms_move_by_Å": [2.56, 1.55], "saddle_above_the_lowest_form_eV": 0.1}, {"between": "form A and form D", "atoms_move_by_Å": [1.67, 1.59], "saddle_above_the_lowest_form_eV": 0.1}], "energy_above_the_lowest_form_eV": {"form A": 0.0, "form C": 0.02, "form B": 0.05, "form D": 0.07}, "neighbours_of_the_ion_that_moves_farthest": {"at_the_limiting_saddle": "3 Se at 2.54 to 2.68 Å, 1 more Se at 3.39 Å and 2 In at 3.58 to 3.77 Å", "nearest_other_atom_there": "Ag at 2.77 Å", "nearest_Se_there_had_they_not_moved": "2.36 to 2.57 Å", "nearest_Se_when_it_is_on_its_lattice_site": "4 at 2.64 Å"}, "size_correction_in_the_barrier_eV": 0.02, "by_the_learned_potential_alone": {"barrier_eV": 0.1, "energies_along_the_limiting_hop_without_size_correction_eV": [0.09, 0.1, 0.1, 0.1, 0.09, 0.09, 0.07], "limiting_hop_bows_by_Å": 0.1}}, "structure": {"cell": {"a": 6.117, "c": 11.803}, "sites": [["Ag", "4a", 0, 0, 0], ["In", "4b", 0, 0, 0.5], ["Se", "8d", 0.2555, 0.25, 0.125]], "relaxed_in": "r²SCAN+rVV10", "starting_structure": "a measured one from the Crystallography Open Database"}, "ground_state": {"method": "r²SCAN+rVV10", "program": "dft", "energy_above_hull_meV_per_atom": 0, "magnetic_order": "none"}, "notes_on_the_results": {"notes": ["As the potential relaxes it, without DFT, the interstitial can rest in several forms. Form A is at (0.00, 0.00, 0.75), with 4 Se at 2.72 to 2.76 Å, 3 In at 3.12 to 3.25 Å and 3 Ag at 2.84 to 2.91 Å. Form B, which is 0.08 eV higher, is a pair of Ag atoms 2.78 Å apart, in place of one on a site of Ag. Form C, which is 0.09 eV higher, is at (0.25, 0.32, 0.38), with 5 Se at 2.79 to 3.08 Å, 2 In at 3.05 Å and 2 Ag at 2.73 Å. Form D, which is 0.09 eV higher, is a pair of Ag atoms 2.76 Å apart, in place of one on a site of Ag.", "For the lowest interstitial, the limiting saddle, the other forms and the other saddles, DFT's energy is that of a structure which the potential relaxed and DFT didn't, since DFT's forces on it were already small.", "On the potential's interstitial and saddle, r²SCAN+rVV10 found forces of 0.03 eV/Å (rms), for which the change from relaxing, under 0.02 eV, was only estimated.", "Of 32 candidate hops, the potential has a finished band for 18. The search dropped 12 of the 32 beforehand, for lying over about 5 eV halfway or for sliding to another resting place. With no correction for the cell's size, it has the limiting hop's top at 0.10 eV. The lowest hops that this calculation left to the potential are one from form A to form B, in which 2 atoms move together, by 2.03 and 1.30 Å, with its top at 0.12 eV; one from form A to form D, in which 2 atoms move together, by 2.24 and 1.55 Å, at 0.13 eV; one from form A to form B, in which 2 atoms move together, by 2.73 and 1.90 Å, at 0.14 eV. Those with no finished band include one from form B to form B, in which 2 atoms move, by 2.35 and 2.35 Å, whose roughly relaxed middle lies at 0.34 eV.", "In the supercell the potential has 0.10 eV for the saddle that limits its own easiest path, and on the same structures, with no atom moved, a second potential, PET-OMat, has 0.14 eV."]}, "run_times": {"this_property": ["The learned potential PET-MAD, relaxations and nudged elastic bands for an interstitial's hops, then single points of the smaller cell in PET-OMat (65 atoms, at least 18 paths, minima and saddles relaxed again with 321 atoms): 14 min on 16 vCPUs (AMD EPYC).", "The learned potential PET-MAD, finite-difference Hessian to precondition DFT's steps, 16 runs (65 atoms): 39 to 67 s each on 4 vCPUs, summing to 13 min.", "r²SCAN+rVV10 single point, 15 runs (65 atoms, 4 k-points, charged cell): 24 to 67 s each on 16 vCPUs, summing to 8.2 min.", "r²SCAN+rVV10 single point (65 atoms, 4 k-points, charged cell): 24 s on 16 vCPUs (AMD EPYC).", "Together these used 7.0 vCPU-hours."]}}